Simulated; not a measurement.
{"formula": "Ca2ZnAsP", "space_group": "Cmc2_1", "property": "vacancy", "of": {"defect": "Ca vacancy", "site": ["Ca", "4a", 0, 0.0335, 0], "charge": 0}, "method": {"name": "r²SCAN supercell, relaxed in a fixed cell", "program": "dft", "known_error": "In 25 pure metals the vacancy's energy was 0.3 eV from the measured one on average and up to 1.1 eV off, and five vacancies other than O's in compounds with a gap were 0.2 to 1.1 eV too low; no alloy or metallic compound was checked, and of magnetic compounds only two oxides, whose O vacancies were 0.3 and 0.9 eV too high."}, "notes": ["It is in a supercell of 60 atoms that repeats every 12.2 Å.", "In the compound the chemical potential of Ca is at most its element's, and wherever it is lower, the vacancy costs less by as much.", "This functional tends to spread holes that may really be localised, with a distortion and a deep level, and no starting structure was made to localise a single one.", "Only the neutral defect was calculated, though in a crystal with a gap a charged one may cost less.", "An element's sites are numbered in the order in which the structure lists them.", "The remaining notes are on the crystal's structure and ground state.", "The gap in r²SCAN is typically 20 to 30% too narrow, by our tests."], "caution": "Some of these results are doubtful; see the notes after them.", "structure": {"cell": {"a": 4.108, "b": 15.558, "c": 7.16}, "sites": [["Ca", "4a", 0, 0.0335, 0], ["Ca", "4a", 0, 0.2079, 0.3452], ["Zn", "4a", 0, 0.4044, 0.1561], ["As", "4a", 0, 0.4347, 0.7932], ["P", "4a", 0, 0.169, 0.7381]], "relaxed_in": "r²SCAN", "starting_structure": "a calculated one from the Open Quantum Materials Database"}, "values": {"formation_energy_with_its_atom_put_in_its_element_eV": 4.21, "the_same_with_no_atom_moved_eV": 4.61, "element_as": "fcc Ca (space group Fm-3m)", "change_of_net_moment_muB": 0.0}, "ground_state": {"method": "r²SCAN", "program": "dft", "energy_above_hull_meV_per_atom": 0, "magnetic_order": "none"}, "notes_on_the_results": {"notes": ["Of the sites that DFT relaxed, the cheapest is Ca1.", "Relaxing moves the nearest atoms: 1 P by 0.06 Å inwards; 4 As by 0.02 Å outwards; 4 Zn by 0.20 Å inwards.", "The crystal's gap in r²SCAN is 1.20 eV, and the vacancy leaves 2.0 holes in the valence band or near it. Electrons or holes crowd the band of so small a cell, and an estimate of that, 0.33 eV, has been taken off the energy. Even so, the vacancy's energy can lie 0.5 eV from a lone one's.", "A learned potential (PET-OMat) gave DFT its first guesses, and found no other low minimum by pushing the atoms around this vacancy. From the undistorted crystal, DFT reached the same energy. Eight further starting structures for DFT had a new bond between two of the vacancy's anions. Those gave no clearly lower form. Also relaxed: Ca2, 0.30 eV higher (its largest move is Ca's 0.19 Å); Ca1 from a starting structure with bonded anions, 1.00 eV higher (its largest move is As's 0.73 Å and its shortest new contact is As–As at 2.75 Å)."]}, "run_times": {"this_property": ["The learned potential PET-OMat, relaxations of a supercell with a vacancy (59 atoms, 2 defect positions): 60 s on 16 vCPUs (AMD EPYC).", "r²SCAN relaxation in a fixed cell, 12 runs (4 k-points): from 19 s (59 atoms, 5 steps) to 2.0 min (59 atoms, 9 steps) on 16 vCPUs (Intel Xeon), summing to 9.8 min.", "r²SCAN single point, 23 runs (59 atoms): from 26 s to 65 s (both of those: 4 k-points, spin-polarised) on 16 vCPUs (Intel Xeon), summing to 15 min.", "r²SCAN single point, 4 runs: from 14 s (10 atoms, 24 k-points) to 77 s (59 atoms, 4 k-points) on 4 vCPUs (Intel Xeon), summing to 3.2 min.", "Together these used 7.1 vCPU-hours.", "Its runs, timed or not, include those on the perfect crystal, but not any shared ones behind its element's energy."]}}